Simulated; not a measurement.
{"formula": "SrCuP2O7", "space_group": "P2_1/c", "property": "vacancy", "of": {"defect": "Sr vacancy", "charge": 0}, "method": {"name": "r²SCAN supercell, relaxed in a fixed cell", "program": "dft", "known_error": "In 25 pure metals the vacancy's energy was 0.3 eV from the measured one on average and up to 1.1 eV off, and five vacancies other than O's in compounds with a gap were 0.2 to 1.1 eV too low; no alloy or metallic compound was checked, and of magnetic compounds only two oxides, whose O vacancies were 0.3 and 0.9 eV too high."}, "notes": ["It is in an antiferromagnetic supercell of 88 atoms that repeats every 9.8 Å.", "In the compound the chemical potential of Sr is at most its element's, and wherever it is lower, the vacancy costs less by as much.", "Only the neutral defect was calculated, though in a crystal with a gap a charged one may cost less.", "The remaining notes are on the crystal's structure and ground state.", "r²SCAN can choose the wrong magnetic order, or give one to a crystal that really has none."], "caution": "Some of these results are doubtful; see the notes after them.", "values": {"formation_energy_with_its_atom_put_in_its_element_eV": 11.23, "the_same_with_no_atom_moved_eV": 12.08, "element_as": "fcc Sr (space group Fm-3m, ferromagnetic in r²SCAN, unlike the real metal; the moments lower that metal by about 8 meV per Sr atom)", "change_of_net_moment_muB": null}, "structure": {"cell": {"a": 5.417, "b": 8.116, "c": 13.504, "beta": 112.93}, "sites": [["Sr", "4e", 0.006, 0.1534, 0.218], ["Cu", "4e", 0.3241, 0.6451, 0.6137], ["P", "4e", 0.331, 0.1928, 0.0115], ["P", "4e", 0.404, 0.0377, 0.6597], ["O", "4e", 0.119, 0.1736, 0.9], ["O", "4e", 0.1757, 0.0606, 0.6957], ["O", "4e", 0.2747, 0.0939, 0.0978], ["O", "4e", 0.3165, 0.1166, 0.5424], ["O", "4e", 0.3381, 0.6253, 0.7663], ["O", "4e", 0.3793, 0.6628, 0.4778], ["O", "4e", 0.4784, 0.6401, 0.1504]], "relaxed_in": "r²SCAN", "starting_structure": "a measured one from the Crystallography Open Database"}, "ground_state": {"method": "r²SCAN", "program": "dft", "energy_above_hull_meV_per_atom": 0, "magnetic_order": "antiferromagnetic"}, "notes_on_the_results": {"notes": ["Relaxing moves the nearest atoms: 8 O by between 0.11 Å inwards and 0.20 Å outwards.", "It has a net moment of 1.44 μB. This cell's electrons don't divide between the spins in whole numbers, as a lone defect's would, so its moment is unsure. The crystal's gap in r²SCAN is 1.73 eV, and the vacancy leaves 1.0 empty states in it, about 1.4 eV above the valence band, and 3.0 empty states about 0.3 eV above the valence band. Further empty levels lie down to about 0.2 eV under the conduction band.", "Many real oxides, nitrides and halides trap a hole on one or two anions beside a cation's vacancy, and a functional without exact exchange tends to spread it. So such a vacancy's empty levels may lie much deeper in the gap, and nothing here shows that it is a shallow acceptor.", "A learned potential (PET-OMat) gave DFT its first guess, and found no other low minimum by pushing the atoms around this vacancy. Four further starting structures for DFT had a new bond between two of the vacancy's anions. One of those gave the lowest form, though those anions moved apart again. Also relaxed: the same site from its first guess, 0.05 eV higher (its largest move is O's 0.24 Å).", "The remaining notes are on the crystal's structure and ground state.", "Without a U, the gap in r²SCAN of a compound with moments on an open d shell can be several times too narrow."]}, "run_times": {"this_property": ["The learned potential PET-OMat, relaxations of a supercell with a vacancy (87 atoms, 1 defect position): 4.2 min on 16 vCPUs (AMD EPYC).", "r²SCAN relaxation in a fixed cell, 6 runs (8 k-points, spin-polarised): from 74 s (88 atoms, 6 steps) to 3.6 min (87 atoms, 16 steps) on 16 vCPUs, summing to 15 min.", "r²SCAN single point, 11 runs (spin-polarised): from 16 s (44 atoms, 16 k-points) to 1.8 min (87 atoms, 18 k-points) on 16 vCPUs (AMD EPYC), summing to 11 min.", "Together these used 8.2 vCPU-hours.", "Its runs, timed or not, include those on the perfect crystal, but not any shared ones behind its element's energy."]}}